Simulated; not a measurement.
{"material": "amorphous As₃₉Ge₂₇Se₃₄", "family": "selector and phase-change alloys", "design": {"base": "As", "second": "Se", "second_percent": 34, "third": "Ge", "third_percent": 27, "fourth": null, "fourth_percent": 0}, "nominal_atomic_percent": {"As": 39.0, "Ge": 27.0, "Se": 34.0}, "method": "One cell of this glass, which learned potentials quenched from the melt and DFT then relaxed. One cell's values scatter about the glass's. The melts were cooled under a load, which was chosen to bring six trial glasses near their measured densities. So fast a quench leaves more disorder than a real glass has, and the composition may really crystallise or unmix. VASP then calculated the cells in r²SCAN+rVV10 at one k-point, without spin. A cell counts as relaxed if no force is over 0.15 eV/Å. A learned potential proposes how the ions follow a strain or a field, and directions in which it slides are pinned. That can leave one cell's modulus a fifth too high. The moduli are Voigt's averages, an upper bound. Neighbours are counted within 0.4 Å of the sum of their covalent radii but not across four-membered rings, and their means are over the atoms. The mean bond length averages each kind of bond's median. The formation energy is from the elements' crystals and molecules, whose runs had their own cutoff and k-meshes, with no correction. The electrons' responses are plain r²SCAN's. The spectrum is of independent electrons on a finer mesh, with the empty bands raised by HSE06's shift. Tauc's line is fitted where α is 100,000 to 400,000 per cm. The index is at 1550 nm, from that spectrum alone. The index leaves out the defects' absorption, below the Tauc gap or under 0.25 eV in r²SCAN. A nearly gapless cell's index can be a fifth from the others'.", "check_against_measurements": {"summary": "Against measurements on chalcogenide films and glasses, this method's mean error, and its root-mean-square error in a change, were: density 3% low and 4% (32 cases, and 1 with no value); Young's modulus 14% low and 20% (32 cases); index 7% high and 11% (18 cases); dielectric constant κ 4% high and 24% (8 cases, and 2 with no value); Tauc gap 22% low and 29% (27 cases). Over amorphous materials of all sorts, they were 1% high and 2% for 50 bond lengths, and 1% high and 13% for 53 coordination numbers. Between like materials the Tauc gap did no better than predicting no change. There were too few cases to judge dielectric constant κ. No formation energy or thermal conductivity was compared.", "properties": {"density": {"bar": "met", "least_change_taken_as_resolved": "10%"}, "Young's modulus": {"bar": "missed, with an error in a change of 20%, against a bar of 13% and 44% for predicting no change", "least_change_taken_as_resolved": "22%"}, "refractive index": {"bar": "missed, with an error in a change of 11%, against a bar of 3.5% and 22% for predicting no change", "least_change_taken_as_resolved": "13%"}, "mean bond length": {"bar": "missed, with an error in a change of 2.7% among films, against a bar of 2% and 22% for predicting no change", "least_change_taken_as_resolved": "4%"}, "mean coordination number": {"bar": "missed, with an error in a change of 13% (15% among films), against a bar of 10% and 69% for predicting no change", "least_change_taken_as_resolved": "17%"}}, "failed": {"Tauc gap, between like materials": "an error in a change of 29%, against a bar of 9% and 24% for predicting no change"}}, "atoms_in_the_cell": {"As": 38, "Ge": 26, "Se": 33}, "density_g_per_cm3": 4.716, "youngs_modulus_gpa": 25.508, "mean_coordination": 2.907, "mean_bond_length_angstrom": 2.458, "formation_energy_ev_per_atom": -0.035, "static_dielectric_constant": 15.621, "refractive_index": 3.392, "tauc_gap_ev": 1.081, "bulk_modulus_gpa": 18.02, "shear_modulus_gpa": 10.089, "electronic_dielectric_constant": 10.3, "hse06_gap_between_levels_at_gamma_ev": 1.28, "failures": [], "structure_from_the_learned_potential": {"cubic_cell_side_angstrom": 13.737, "positions_angstrom": {"As": [[1.16, 12.702, 2.212], [0.151, 9.315, 0.834], [0.297, 12.559, 13.661], [5.658, 13.081, 1.793], [0.985, 10.298, 2.925], [2.726, 1.576, 7.386], [13.672, 0.043, 5.755], [9.497, 1.465, 11.234], [2.028, 8.645, 9.948], [12.224, 1.5, 8.409], [10.622, 13.269, 12.332], [2.048, 1.13, 5.03], [13.167, 1.446, 12.232], [11.678, 2.478, 10.594], [3.973, 0.191, 0.151], [1.362, 11.788, 6.22], [6.98, 11.438, 10.934], [12.171, 10.912, 0.119], [11.019, 11.906, 10.297], [1.257, 10.738, 11.04], [12.086, 6.734, 1.541], [9.455, 2.858, 13.296], [12.769, 12.865, 8.865], [3.755, 4.106, 4.046], [0.861, 2.139, 8.97], [4.718, 5.583, 2.302], [5.017, 10.663, 12.295], [5.871, 0.915, 12.42], [6.104, 3.339, 12.723], [7.498, 0.308, 0.423], [1.473, 6.771, 13.248], [1.046, 13.627, 10.103], [7.275, 4.885, 6.284], [12.249, 4.652, 6.476], [11.385, 6.828, 5.499], [10.943, 13.639, 2.463], [1.901, 10.644, 13.396], [3.635, 1.883, 1.957]], "Ge": [[11.849, 2.549, 0.192], [5.882, 4.327, 8.288], [1.744, 7.261, 7.348], [8.773, 6.427, 0.561], [4.174, 5.469, 10.587], [3.244, 7.453, 11.672], [10.482, 13.051, 6.325], [4.03, 9.616, 8.824], [2.478, 5.471, 1.384], [2.029, 5.683, 5.124], [12.286, 4.936, 13.519], [7.455, 1.561, 7.374], [12.379, 7.622, 8.629], [6.286, 8.329, 9.374], [6.211, 8.871, 4.05], [12.561, 10.363, 11.446], [8.402, 12.168, 12.853], [6.004, 3.394, 4.776], [2.351, 13.012, 8.124], [5.455, 3.471, 1.351], [5.923, 10.843, 0.865], [7.525, 10.815, 7.134], [9.202, 6.045, 4.405], [9.128, 10.936, 3.934], [12.908, 12.752, 3.637], [5.25, 7.357, 5.831]], "Se": [[11.907, 8.094, 10.926], [13.639, 8.997, 7.206], [10.571, 8.129, 0.364], [1.421, 6.803, 3.093], [3.562, 4.955, 8.358], [8.981, 3.309, 6.848], [4.411, 11.972, 8.82], [7.333, 3.141, 2.794], [3.539, 9.091, 6.511], [0.42, 5.026, 11.991], [13.442, 5.457, 8.467], [3.823, 3.606, 11.985], [6.677, 11.179, 4.706], [12.517, 10.405, 3.971], [9.929, 10.572, 6.351], [8.175, 9.414, 10.415], [4.787, 9.202, 2.145], [8.678, 13.445, 8.049], [6.203, 2.206, 9.293], [0.342, 3.91, 5.139], [8.432, 8.174, 3.313], [6.575, 5.852, 10.151], [10.294, 7.189, 7.608], [10.244, 5.193, 2.287], [9.244, 0.01, 4.179], [1.715, 3.173, 1.281], [5.354, 8.275, 12.397], [5.928, 1.155, 5.609], [8.282, 10.415, 0.757], [7.204, 8.165, 7.132], [3.18, 12.7, 4.903], [10.088, 5.082, 12.363], [12.113, 2.011, 2.495]]}}, "structure_relaxed_by_dft": {"cubic_cell_side_angstrom": 13.724, "positions_angstrom": {"As": [[1.267, 12.462, 2.272], [13.681, 9.17, 0.836], [0.4, 12.419, 13.707], [5.724, 13.148, 1.715], [0.895, 10.047, 2.964], [2.743, 1.557, 7.444], [13.682, 0.075, 5.737], [9.536, 1.497, 11.236], [1.986, 8.547, 9.958], [12.238, 1.56, 8.387], [11.001, 13.502, 12.336], [2.071, 1.209, 5.063], [12.974, 1.436, 12.147], [11.614, 2.712, 10.501], [4.097, 0.2, 13.696], [1.409, 11.804, 6.208], [6.896, 11.386, 11.014], [12.123, 10.955, 0.169], [11.041, 12.031, 10.335], [1.185, 10.642, 11.016], [12.077, 6.767, 1.7], [9.395, 2.822, 13.346], [12.771, 12.877, 8.824], [4.008, 4.084, 3.964], [0.878, 2.136, 9.059], [4.851, 5.54, 2.133], [4.894, 10.584, 12.312], [6.077, 0.887, 12.275], [6.215, 3.319, 12.6], [7.652, 0.143, 0.299], [1.556, 6.778, 13.322], [1.026, 13.593, 10.144], [7.781, 4.93, 6.037], [12.293, 4.762, 6.503], [11.403, 7.012, 5.611], [11.016, 13.577, 2.415], [1.812, 10.396, 13.371], [3.693, 1.774, 1.858]], "Ge": [[11.811, 2.597, 0.251], [5.442, 4.384, 7.708], [1.597, 7.317, 7.417], [8.697, 6.392, 0.769], [4.102, 5.394, 10.471], [3.249, 7.342, 11.653], [10.446, 13.054, 6.378], [3.972, 9.588, 8.828], [2.568, 5.381, 1.376], [2.241, 5.647, 5.2], [12.245, 4.998, 13.612], [7.554, 1.712, 7.381], [12.233, 7.718, 8.771], [6.171, 8.33, 9.263], [5.988, 8.873, 4.034], [12.464, 10.366, 11.471], [8.609, 11.887, 12.802], [6.318, 3.503, 4.599], [2.37, 12.969, 8.176], [5.504, 3.374, 1.214], [5.784, 10.837, 0.893], [7.418, 10.904, 7.067], [9.327, 6.144, 4.477], [9.113, 10.906, 3.899], [12.964, 12.717, 3.638], [5.095, 7.379, 5.832]], "Se": [[11.738, 8.098, 11.058], [13.469, 9.188, 7.448], [10.488, 8.114, 0.581], [1.535, 6.695, 3.11], [3.084, 4.856, 8.437], [9.3, 3.19, 6.683], [4.435, 11.926, 8.911], [7.471, 3.03, 2.545], [3.482, 9.194, 6.5], [0.355, 5.136, 12.053], [13.419, 5.596, 8.527], [3.925, 3.463, 11.829], [6.621, 11.157, 4.592], [12.478, 10.395, 4.066], [9.845, 10.59, 6.397], [8.012, 9.347, 10.389], [4.513, 9.253, 2.179], [8.66, 13.536, 8.145], [6.211, 2.515, 9.146], [0.415, 3.923, 5.249], [8.232, 7.993, 3.346], [6.384, 5.904, 9.713], [10.206, 7.154, 7.694], [10.204, 5.081, 2.461], [9.248, 13.625, 4.108], [1.761, 3.125, 1.265], [5.333, 8.222, 12.397], [6.091, 1.314, 5.544], [8.088, 10.256, 0.843], [7.09, 8.258, 7.025], [3.235, 12.78, 4.954], [10.023, 5.107, 12.515], [12.168, 1.959, 2.529]]}}, "run_times": ["melt and quench on a learned NEP in LAMMPS, and an anneal on PET-MAD-S 1.6, 6 runs (97 to 103 atoms): 1,035 to 1,344 s each on 4 vCPUs (AMD EPYC).", "r²SCAN+rVV10 relaxation in VASP, 6 runs (97 to 103 atoms): 377 to 1,612 s each on 16 vCPUs (AMD EPYC).", "r²SCAN response to a field in VASP, 4 runs (97 to 103 atoms): 1,789 to 7,834 s each on 16 vCPUs (AMD EPYC, Intel Xeon).", "r²SCAN+rVV10 force constants in VASP, 4 runs (97 to 103 atoms): 529 to 682 s each on 16 vCPUs (AMD EPYC).", "r²SCAN+rVV10 elastic constants in VASP, 6 runs (97 to 103 atoms): 670 to 1,112 s each on 16 vCPUs (AMD EPYC).", "HSE06 levels in VASP, 4 runs (97 to 103 atoms): 130 to 201 s each on 16 vCPUs (AMD EPYC, Intel Xeon).", "r²SCAN optical spectrum in VASP, 4 runs (97 to 103 atoms): 320 to 563 s each on 16 vCPUs (AMD EPYC, Intel Xeon)."]}